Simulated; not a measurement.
{"formula": "Ba3SrSn2", "space_group": "Ibam", "property": "relaxed structure and formation energy", "method": {"name": "r²SCAN", "program": "dft", "known_error": "On alloys and other crystals with few anions or none in our tests, it missed measured formation enthalpies by 0.05 eV per atom and volumes by 1.5% on average. Its competing phases and elements may have used one too. Put on one zero, their energies agreed within 0.13 meV per atom in nine of ten, but about one magnetic run in fifty ended in another state."}, "notes": ["A learned potential took the relaxation's first steps, and DFT finished it. No distortion of lower symmetry was looked for, except any that an order of spins or orbitals brings, so the crystal may be unstable against one.", "The values with spin–orbit coupling rest on a further run, with no atom moved. All the others leave it out.", "The hull is built from a list of measured and predicted phases of these elements, in the same method. Most of those were relaxed by a learned potential and then loosely by DFT, which in a few left the potential's cell as it was.", "A label such as Ba1 counts that element's sites, in the structure's order.", "The formation energy is relative to bcc Ba, fcc Sr (ferromagnetic in r²SCAN, unlike the real metal; the moments lower that metal by about 8 meV per Sr atom) and grey Sn.", "Our list of phases has no other structure of this formula, so none was compared.", "Its two gaps alone don't show whether spin–orbit coupling has inverted the bands."], "caution": "Some of these results are doubtful; see the notes after them.", "values": {"formation_energy_eV_per_atom": -0.714, "energy_above_hull_meV_per_atom": 66, "cohesive_energy_eV_per_atom": 3.12, "band_gap_eV": 0.23, "gap_is_direct": true, "least_direct_gap_eV": 0.23, "density_g_per_cm3": 4.59, "volume_Å3_per_atom": 44.41, "magnetic_order": "none", "formation_energy_with_spin_orbit_eV_per_atom": -0.716, "band_gap_with_spin_orbit_eV": 0.14, "least_direct_gap_with_spin_orbit_eV": 0.14, "dimensions_of_bonding": 3, "is_polar": false, "nearest_neighbours_Å": {"Sr–Sn": 3.41, "Ba–Sn": 3.44}, "neighbours": {"Ba1": "4 Sn at 3.52 Å, 6 Ba (2 at 3.86 and 4 at 4.33 Å) and 2 Sr at 3.93 Å", "Ba2": "5 Sn (1 at 3.44 and 4 at 3.85 to 4.32 Å), 2 Sr at 4.19 Å and 2 Ba at 4.33 Å", "Sr": "4 Sn at 3.41 Å, 2 Sr at 3.86 Å and 6 Ba (2 at 3.93 and 4 at 4.19 Å)", "Sn": "2 Sr at 3.41 Å and 7 Ba at 3.44 to 4.32 Å"}, "lowest_mixture_of_other_formulas": [{"formula": "Ba2Sn", "space_group": "Pnma", "share_of_atoms": 0.5, "formation_energy_eV_per_atom": -0.769, "structure_is_from": "the Materials Project"}, {"formula": "BaSrSn", "space_group": "Pnma", "share_of_atoms": 0.5, "formation_energy_eV_per_atom": -0.791, "structure_is_by_analogy": true}], "energy_above_that_mixture_meV_per_atom": 66}, "structure": {"cell": {"a": 7.853, "b": 17.577, "c": 7.721}, "sites": [["Ba", "4a", 0, 0, 0.25], ["Ba", "8j", 0.2313, 0.3152, 0], ["Sr", "4b", 0.5, 0, 0.25], ["Sn", "8j", 0.2376, 0.6201, 0]], "relaxed_in": "r²SCAN", "before_relaxation": {"source": "a calculated one from the Alexandria database", "space_group": "Ibam", "cell": {"a": 7.831, "b": 17.708, "c": 7.732}, "sites": [["Ba", "4a", 0, 0, 0.25], ["Ba", "8j", 0.2342, 0.3157, 0], ["Sr", "4b", 0.5, 0, 0.25], ["Sn", "8j", 0.2382, 0.6212, 0]]}}, "notes_on_the_results": {"notes": ["With a gap as narrow as this crystal's, r²SCAN can put the wrong valley lowest, as it does in Ge.", "No moments survive from a start with parallel spins.", "The band gap is direct, at Γ.", "In r²SCAN, a gap as narrow as this crystal's is often half the real one, or less."]}, "run_times": {"relaxation_and_ground_state": ["The learned potential PET-MAD, first guess at the structure, which DFT may not use (12 atoms): 18 s on 4 vCPUs (AMD EPYC).", "r²SCAN single point, 4 runs (12 atoms): from 15 s (32 k-points, light settings) to 45 s (3×3×3 k-mesh, spin-polarised) on 4 vCPUs, summing to 1.7 min.", "r²SCAN relaxation, 2 runs (12 atoms): 8 s (75 k-points, 2 steps) and 16 s (32 k-points, 6 steps) on 16 vCPUs (AMD EPYC).", "r²SCAN single point with band energies (12 atoms, 48 k-points, bands at 60 k-points): 11 s on 16 vCPUs (AMD EPYC).", "r²SCAN single point with band energies (12 atoms, 48 k-points, bands at 4 k-points): 18 s on 4 vCPUs (AMD EPYC).", "r²SCAN+SOC single point with band energies, 2 runs (12 atoms, 32 k-points): 16 s (bands at 9 k-points) and 39 s (with a search for the band edges over many further k-points) on 16 vCPUs (AMD EPYC).", "Together these used 33 vCPU-minutes."]}}